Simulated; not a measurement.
{"step": "SiH4* → SiH3* + H*", "covered_by": "Cl*, 14 in the cell, or 10.3 a nm²", "face": "C54-TiSi₂(111)", "about": "Part of a network of reactions for the thermal atomic layer deposition of TiSi2 on itself. The slab was cut from the crystal at rev-vdW-DF2's lattice (a = 4.805, b = 8.267, c = 8.541 Å), and is 6.9 Å thick, with its lowest 42% of atoms held and Si outermost. In rev-vdW-DF2 it had the lowest surface energy of 26 endings of 9 low-index faces that aren't polar, each in its smallest cell, at chemical potentials midway between those of the film's equilibria with its two neighbouring solids. In rev-vdW-DF2's tests of this slab with Cl, CO and an adatom, a finer k-mesh than the energies' moved an energy of adsorption by up to 0.01 eV (1.1%), a wider cell (where the site was the same) by 0.006 eV (0.5%), and more held layers by 0.04 eV (3.5%), where the percentages are of those energies' mean size. The film is taken to be this form of the crystal, though it may grow in another, or be amorphous.", "method": "Plane-wave PAW DFT in our DFT code. rev-vdW-DF2 made the structures and vibrations, from starts that learned potentials proposed, and r²SCAN+rVV10, optB88-vdW and RPBE are single points on those structures. optB88-vdW is close kin to rev-vdW-DF2, so their agreement shows little. RPBE has no dispersion, so it binds large fragments too weakly, to the slab and to each other. A star marks what is adsorbed. Energies are electronic, with no zero-point energy unless they say so. PET-MAD ran with D3 dispersion. The slab is Ti24Si48, with its lowest 30 atoms held, in a cell of 1.36 nm² by 25 Å, with a dipole correction. Its k-mesh is 2×2 shifted for structures and 3×3 for energies, which are extrapolated from a Gaussian smearing of 0.2 eV. Each energy had a search for lower electronic states. rev-vdW-DF2's also tested for a magnet, and the other methods have spin only where it found one. In a bond or a structure the slab's atoms are marked (s) and the layer's (l), and z is from the slab's highest atom under the layer alone. Atoms count as bonded within 1.22 times the sum of their covalent radii plus 0.1 Å, and hollows of different stacking aren't told apart. Wavenumbers are with the slab held still, so by the reduced mass the stretch of a bond to one of its atoms is too low, by up to about half where that atom is much the lighter. The layer is held still too, so the stretch of a heavy atom's bond to one of its light atoms can be several times too low. The layer's copies are spectators, and whatever the equation names is added to them. Every structure has that same count, which stay whole on the slab but are arranged anew, and its energy is taken against the layer alone, as its own search arranged it, which needn't be the lowest way. What is added can squeeze the spectators into the rest of a small cell, which can cost more than on a wide face at this coverage. Only a metal atom that is added, bare or in a complex, may bond to spectators, and not if one of its ligands is their like. Any other bond to one counts as another species, and so as another step. Whether such a layer would form, or last at a process's temperature, isn't tested here. Each reactant and product is at its lowest found, in a cell of its own with the whole layer. But SiH4* was sought by landing the free molecule, so a lower form may lie behind a barrier. A path may pass through such a form, and the values still count from the given one.", "the_layer_alone_in_rev-vdW-DF2": {"copies_by_their_bonds": {"Cl to 1 Si and 1 Ti": 6, "Cl to 1 Si": 6, "Cl to 1 Si and 2 Ti": 2}, "it_rebuilds_the_face": "It moves atoms of the slab by up to about 1.6 Å."}, "search": "The learned potential PET-MAD began 18 scans and 40 guesses with the bonds half made, tried tops in 112 further arrangements of the spectators, and refined the lowest. DFT tried 3 of its lowest paths, and a lower one may exist. Moves between sites, of the spectators too, are taken to be faster than the step.", "known_errors": ["Against 15 barriers of small molecules on Ru, Rh, Ir and NiAl, derived from measurements (three are those of functionals that match molecular beams, one of them RPBE), the mean absolute error was 0.41 eV (46% of the mean size) in rev-vdW-DF2, 0.50 (55%) in r²SCAN+rVV10, 0.35 (39%) in optB88-vdW and 0.16 (18%) in RPBE. On average rev-vdW-DF2 put the 7 from the gas 0.56 eV (77%) too low, the 5 splittings on the surface 0.29 eV (31%) too low and the 3 recombinations 0.28 eV (22%) too high. In rev-vdW-DF2, 29 differences between them of over 0.2 eV (0.87 on average) were 58% off, and 86% had the right sign. So rev-vdW-DF2 missed our pass mark (0.2 eV and 25%, with differences under 50% off and 85% right in sign). RPBE met it. Trends between faces are barely tested. No measured case had a halogen, a precursor or a large ligand, or was on Mo or a silicide.", "That check is of clean faces. Among spectators only two values were checked, water's binding among O on Ru and CO's barrier to burning among O on Rh (with 0.44 of a layer, against the measured 0.5), and the mean absolute error was 0.18 eV (20% of the mean size) in rev-vdW-DF2, 0.33 (37%) in r²SCAN+rVV10, 0.18 (21%) in optB88-vdW and 0.27 (30%) in RPBE. These are too few for a pass.", "A lower arrangement may exist. A fragment that is no step's reactant has seldom had such a start.", "Of 161 random states and tops on covered faces, a search twice as long from another seed found one lower by over 0.1 eV for 29 (18%), by 1.12 eV at most, and only a higher one for 25. It found one for 1 of the 2 that had none.", "In 14 random cases with no spin in the narrower cells, VASP's r²SCAN+rVV10 gave the saddles' heights over their two ends within 0.008 eV of this program's on average (1.0% of their mean size), and 0.04 eV at worst."], "outcome": "The top is a saddle that was converged on DFT's forces, with a negative curvature along its mode. DFT relaxations from its two sides gave the structures before and after it. Those could stop at 0.05 eV/Å, so either may be a shelf and no true minimum.", "top_above_the_reactants_eV": {"covered": {"r²SCAN+rVV10": 0.94, "optB88-vdW": 1.2, "RPBE": 1.92}}, "top_above_the_free_molecule_eV": {"covered": {"r²SCAN+rVV10": 0.75, "optB88-vdW": 0.91, "RPBE": 2.04, "signs": "agree"}, "clean": {"r²SCAN+rVV10": -0.36, "optB88-vdW": -0.3, "RPBE": 0.18}}, "top_above_the_products_eV": {"covered": {"r²SCAN+rVV10": 0.83, "optB88-vdW": 0.89, "RPBE": 1.07}, "clean": {"r²SCAN+rVV10": 0.37, "optB88-vdW": 0.3, "RPBE": 0.28}}, "reaction_energy_eV": {"covered": {"r²SCAN+rVV10": 0.12, "optB88-vdW": 0.31, "RPBE": 0.85, "signs": "agree"}, "clean": {"rev-vdW-DF2": -0.47, "r²SCAN+rVV10": -0.54, "optB88-vdW": -0.35, "RPBE": -0.2}}, "rise_of_the_top_from_the_clean_face_eV": {"r²SCAN+rVV10": 1.11, "optB88-vdW": 1.2, "RPBE": 1.87, "signs": "agree"}, "rates": {"about": "By transition-state theory, at kT/h over the highest in free energy of the top and the two sides, with no tunnelling, diffusion or count of equivalent paths. Where two fragments meet, a constant is per site, and is to be multiplied by both coverages. The adsorbate's atoms vibrate harmonically on a rigid slab, with imaginary modes and those under 50 cm⁻¹ raised to that, which understates the entropy of what is loosely bound. They leave out the layer's own vibrations and the entropy of its arrangements.", "°C": [200, 300, 400], "forward": {"rev-vdW-DF2_zero_point_change_to_the_top_eV": -0.04, "rev-vdW-DF2_prefactor_over_the_top_at_300_°C_per_s": "3.6e+10", "log10_rate_constant_per_s": {"rev-vdW-DF2": [0.3, 2.1, 3.3], "r²SCAN+rVV10": [1.0, 2.6, 3.8], "optB88-vdW": [-1.7, 0.4, 1.9], "RPBE": [-9.4, -6.0, -3.5], "range": [10.4, 8.6, 7.3], "range_without_RPBE": [2.7, 2.2, 1.9]}}, "backward": {"rev-vdW-DF2_zero_point_change_to_the_top_eV": -0.04, "rev-vdW-DF2_prefactor_over_the_top_at_300_°C_per_s": "3.1e+12", "log10_rate_constant_per_s": {"rev-vdW-DF2": [4.5, 5.9, 6.9], "r²SCAN+rVV10": [4.1, 5.6, 6.6], "optB88-vdW": [3.4, 5.0, 6.1], "RPBE": [1.5, 3.4, 4.8], "range": [3.0, 2.5, 2.1], "range_without_RPBE": [1.1, 0.9, 0.8]}}, "from_the_gas": {"about": "Of an ideal gas that is trapped at every collision, and then either leaves or takes this step, on 15 sites a nm². It assumes a free way to where the path begins, which may be a ready hole in the layer, so the real chance may be orders of magnitude lower.", "collisions_per_site_and_s_at_10_Pa": [14000.0, 13000.0, 12000.0], "log10_chance_per_collision_if_the_way_in_is_free": {"rev-vdW-DF2": [-11.6, -10.1, -8.9], "r²SCAN+rVV10": [-11.2, -9.7, -8.6], "optB88-vdW": [-12.9, -11.1, -9.8], "RPBE": [-25.0, -21.1, -18.3], "range": [13.8, 11.4, 9.7], "range_without_RPBE": [1.7, 1.4, 1.2]}}}, "in_rev-vdW-DF2": {"apart": {"SiH4*": "it lies clear of the slab", "H*": "H to 2 Si", "SiH3*": "Si to 1 Si"}, "along_the_path": {"before": {"eV_against_the_top_on_the_structures_mesh": -0.88, "parting_Si1–H3_Å": 1.5, "bonded": "it lies clear of the slab"}, "top": {"eV_against_the_top_on_the_structures_mesh": 0.0, "parting_Si1–H3_Å": 1.88, "bonded": "Si to 1 Si; H to 1 Ti"}, "after": {"eV_against_the_top_on_the_structures_mesh": -0.73, "parting_Si1–H3_Å": 3.14, "bonded": "Si to 1 Si; H to 1 Si and 1 Ti"}}, "at_the_top": {"bonds_to_the_slab_Å": {"Si1–Si(s)": [2.65], "H3–Ti(s)": [1.88]}, "own_bonds_Å": {"Si1–H2": 1.48, "Si1–H3": 1.88, "Si1–H4": 1.5, "Si1–H5": 1.48}, "bader_charge_e": -0.05, "bader_charges_e": {"Si1": 2.23, "H2": -0.61, "H3": -0.44, "H4": -0.6, "H5": -0.63}, "work_function_eV": {"the_layer_alone": 5.49, "with_it": 5.36}, "wavenumbers_cm-1": "398i 134 159 233 394 505 564 686 850 907 939 1296 2094 2210 2243", "to_the_nearest_spectators_Å": ["H3–Cl(l) 2.79", "H4–Cl(l) 2.85", "Si1–Cl(l) 3.08"], "structure_Å": "Si1 0.00 0.00 1.63; H2 0.21 -1.38 2.13; H3 0.01 -0.84 -0.05; H4 0.93 0.90 2.38; H5 -1.39 0.42 1.91; Si(s) 1.01 1.45 -0.34; Ti(s) -0.86 0.00 -1.49; Cl(l) 0.47 -3.59 -0.15; Cl(l) 3.69 1.41 1.87; Cl(l) 2.66 -1.45 1.08"}}, "notes": ["The clean face's top is no saddle.", "The two faces' tops are bound in unlike ways, so their difference includes a change of path.", "Where a top lies below the reactants or the products, the barrier is only the rise to the higher of those.", "In RPBE the reactant lies above the free molecule at this structure, so barriers and rates from that state mean little there."], "doubts": ["Some of these results are doubtful; see the notes after them."], "notes_on_the_results": {"doubts": ["SiH4*, with the layer, moves an atom of the slab by about 1.82 Å, so it doesn't simply lie on the face as that was cut.", "SiH4* on the clean face has a pose 0.14 eV lower in rev-vdW-DF2 that counts as broken, though its Si–H distance is only 1.97 Å, so its energy depends on where a bond is taken to end.", "In rev-vdW-DF2 4 of 6 starts of SiH4* on the clean face didn't stay as they were. The lowest of those became SiH3* + H*, 0.14 eV below the given state, which may be short-lived.", "H*, with the layer, moves an atom of the slab by about 2.08 Å, so it doesn't simply lie on the face as that was cut.", "In rev-vdW-DF2 1 of 4 starts of H* didn't stay as they were. The lowest of those moved an atom of the surface by 2.3 Å, 0.01 eV below the given state, which may be short-lived.", "SiH3*, with the layer, moves an atom of the slab by about 2.11 Å, so it doesn't simply lie on the face as that was cut.", "The top, with the layer, moves an atom of the slab by about 2.15 Å, so it doesn't simply lie on the face as that was cut."]}, "run_times": ["a search for a fragment's layers with the learned potential PET-MAD (96 atoms): 2,036 s on 16 vCPUs (AMD EPYC).", "anneals by molecular dynamics, and relaxations with a learned potential, and not DFT (86 atoms): 77 s on one shared H100.", "relaxations with a learned potential, and not DFT (86 atoms): 2 s on one shared H100.", "rev-vdW-DF2 relaxation of a slab in our DFT code, 5 runs (86 atoms): 74 to 149 s each on 16 vCPUs (AMD EPYC, Intel Xeon).", "rev-vdW-DF2 single point on a slab in our DFT code, with a search for lower electronic states, 6 runs (86 to 91 atoms): 19 to 458 s each on 16 vCPUs (AMD EPYC, Intel Xeon).", "a search for a fragment's poses with the learned potential PET-MAD (77 atoms): 201 s on 16 vCPUs (AMD EPYC).", "a search for a step's saddles with the learned potential PET-MAD, 2 runs (77 to 91 atoms): 1,194 to 1,368 s each on 16 vCPUs (AMD EPYC).", "a search for a fragment's poses among spectators with the learned potential PET-MAD (91 atoms): 972 s on 16 vCPUs (Intel Xeon).", "rev-vdW-DF2 search for a saddle and its ends in our DFT code, with the learned potential PET-MAD choosing the steps (91 atoms): 591 s on 16 vCPUs (AMD EPYC).", "r²SCAN+rVV10 single point on a slab in our DFT code, with a search for lower electronic states, 3 runs (86 to 91 atoms): 140 to 258 s each on 16 vCPUs (AMD EPYC, Intel Xeon).", "optB88-vdW single point on a slab in our DFT code, with a search for lower electronic states, 3 runs (86 to 91 atoms): 75 to 93 s each on 16 vCPUs (Intel Xeon).", "RPBE single point on a slab in our DFT code, with a search for lower electronic states, 3 runs (86 to 91 atoms): 24 to 42 s each on 16 vCPUs (AMD EPYC).", "rev-vdW-DF2 force constants of an adsorbate by finite differences in our DFT code (91 atoms): 1,044 s on 16 vCPUs (Intel Xeon)."]}